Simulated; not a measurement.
{"formula": "Y2Co3Ga", "space_group": "P6_3/mmc", "property": "optical response and colour of a metal", "method": {"name": "r²SCAN", "program": "dft", "known_error": "In our tests on 21 metals, its reflectance near 633 nm missed the measured one by 4 percentage points in the median, but by 19 to 28 in copper, TiN and AuAl₂, and in an earlier test by 38 in VN."}, "notes": ["The spectrum is that of independent particles, without local fields or spin–orbit coupling. The free electrons' damping isn't calculated, but taken as 0.1 eV. The transitions between bands are smeared by 0.1 eV, and their lifetimes, which would smooth peaks and dips, are left out.", "A reflectance is a flat surface's at normal incidence, and the colour is that of its mirror reflection in daylight. They and ε are means over polarisations. The film is free-standing and has that mean ε, and the sunlight is AM1.5G. The sphere is far smaller than the wavelength, and a value for a range is a mean over photon energy.", "These are the figures of the magnetic order that is given, and can change much with that order. The plasma energy and colour can be far off if the moments are false.", "The lowest plasmon is taken as the first energy at which ε₁ rises through zero with an ε₂ under 2, or under 5 if that zero is sharp. The strongest peak of energy loss can lie far higher. Over 8 eV ε₁ often grazes zero, so the plasmon can be many eV wide, and another zero could have counted. Its energy hasn't been tested against measurement.", "The remaining notes are on the crystal's structure and ground state.", "r²SCAN puts the magnetic metals Cr, Fe and Co too low in energy beside many of their compounds, so one that has been made can seem unstable, most of all where that element is among its competing phases.", "r²SCAN can give a metal moments that are too large, or that the real one lacks, and can choose the wrong order."], "structure": {"cell": {"a": 5.137, "c": 8.709}, "sites": [["Y", "4f", "1/3", "2/3", 0.0702], ["Co", "6h", 0.8275, 0.655, 0.25], ["Ga", "2a", 0, 0, 0]], "relaxed_in": "r²SCAN", "starting_structure": "a calculated one from the Alexandria database"}, "values": {"unscreened_plasma_energy_of_free_electrons_eV": 2.39, "least_unscreened_plasma_energy_over_polarisations_eV": 1.74, "polarisation_of_plasmon_and_onset": "along c", "lowest_plasmon_eV": 14.6, "interband_onset_eV": null, "reflectance_percent": {"450 nm": 55, "550 nm": 54, "633 nm": 59, "650 nm": 59}, "permittivity_at_633_nm": {"ε1": -2.9, "ε2": 23}, "interband_ε2": {"0.5 eV": 58, "0.75 eV": 46, "1 eV": 43, "1.25 eV": 35, "1.5 eV": 29, "2 eV": 22, "3 eV": 14, "5 eV": 7.4}, "plasmonic_quality_−ε1/ε2_at_633_nm": 0.13, "colour_CIELAB": {"L*": 79, "a*": 4, "b*": 0, "C*": 4}, "sunlight_absorbed_by_an_opaque_piece_percent": 41, "daylight_through_a_10_nm_film_percent": 23, "width_of_hyperbolic_range_eV": 0.0, "absorption_of_a_small_sphere_in_water_um2_per_um3": {"400 to 700 nm": 15, "700 to 1350 nm": 4.3}, "mean_interband_ε2_from_800_to_2500_nm": 41}, "ground_state": {"method": "r²SCAN", "program": "dft", "energy_above_hull_meV_per_atom": 70, "magnetic_order": "ferromagnetic"}, "notes_on_the_results": {"notes": ["The free electrons' plasma energy is 2.39 eV (1.7 across c and 3.3 along c). The plasmon is given for light polarised along c, where the crystal conducts best. That polarisation's ε₁ first rises through zero at 0.59 eV, but with an ε₂ of 43 that is too damped to count as a plasmon. The lowest zero that is sharp, or has little loss, is the plasmon at 14.60 eV.", "For light polarised along c, the ε₂ of the transitions between bands is already over 1 at 0.3 eV, the lowest energy that is looked at, so no onset is given. A clear window, in which it stays under 1 just above the plasmon, is looked for only where the plasmon lies under 5 eV.", "The absorption of a small sphere of it in water has no strong, clear peak between 0.5 and 5 eV, but rises to 62 μm² per μm³ by 5 eV. The sphere's plasmon needs ε₁ near −3.5 and a small ε₂.", "From 1.12 eV to 1.83 eV, ε₁ is negative for one polarisation and positive for another, and that is the widest of several such stretches. But to count as hyperbolic it has to be larger in size than ε₂ in both, and no such range is 0.05 eV wide. Within that stretch it comes nearest at 1.44 eV, where ε is 5.5 + 29i across c and −6.2 + 32i along c."]}, "run_times": {"this_property": ["r²SCAN single point with independent-particle optics (12 atoms, 600 k-points, 202 bands, k·p interpolation between the k-points, spin-polarised): 49 s on 16 vCPUs (AMD EPYC)."]}}